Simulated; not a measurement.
{"formula": "Fe2RuI8", "space_group": "C2/m", "property": "effective masses", "method": {"name": "r²SCAN+U+rVV10 without spin–orbit coupling or phonons, as the bare bands' conductivity masses, averaged over each edge's carriers at 300 K", "program": "The DFT code and BoltzTraP2 26.3.1"}, "notes": ["A carrier's mass is the harmonic mean over directions.", "The distance to the next band is the least at one k-point, among the states within 0.1 eV of the edge.", "Spin–orbit coupling on its heavy atoms can change the masses markedly.", "The moments are held in their order, which a real crystal may have lost at 300 K. Another order, even of nearly the same energy, can halve or double a heavy mass.", "Values are capped at 50 mₑ. A heavier mass is only rough, and the interpolation's noise can make it far too light.", "These masses can depend strongly on the U, and with the same U two codes differed by a quarter in one of our tests. Real carriers in such a crystal may hop as small polarons, which are left out.", "The remaining notes are on the crystal's structure and ground state.", "The magnetic orders were compared without spin–orbit coupling, which is strong on Ru, and can change which is lowest.", "r²SCAN+U+rVV10 can choose the wrong magnetic order, or give one to a crystal that really has none."], "caution": "Some of these results are doubtful; see the notes after them.", "values": {"electron_mass_mₑ": 4.3, "electron_masses_by_direction_mₑ": {"along c": 1.5, "along b": "over 50", "along a": "over 50"}, "electron_density_of_states_mass_mₑ": 6.1, "effective_density_of_conduction_states_at_300_K_per_cm3": 3.8e+20, "distance_to_the_next_conduction_band_of_its_spin_eV": 0.1, "hole_mass_mₑ": 3.3, "hole_masses_by_direction_mₑ": {"along c": 2.0, "along b": 2.4, "along a": "over 50"}, "hole_density_of_states_mass_mₑ": 3.0, "effective_density_of_valence_states_at_300_K_per_cm3": 1.3e+20, "distance_to_the_next_valence_band_of_its_spin_eV": 0.2}, "structure": {"cell": {"a": 14.138, "b": 8.467, "c": 6.591, "beta": 89.82}, "sites": [["Fe", "4i", 0.1606, 0, 0.3856], ["Ru", "2a", 0, 0, 0], ["I", "4i", 0.1632, 0, 0.7823], ["I", "4i", 0.3347, 0, 0.3006], ["I", "8j", 0.0727, 0.2377, 0.2314]], "relaxed_in": "r²SCAN+U+rVV10 (U = 2.5 eV on Fe)", "starting_structure": "a calculated one from the Alexandria database"}, "ground_state": {"method": "r²SCAN+U+rVV10", "program": "dft", "energy_above_hull_meV_per_atom": 101, "magnetic_order": "antiferromagnetic"}, "notes_on_the_results": {"notes": ["Electrons: 1.46 mₑ along c, 69 along b and 150 along a, with a harmonic mean of 4.26. Their density-of-states mass, with all bands and valleys, is 6.12 mₑ. At the edge's own wavevector, the next band of its spin lies 0.25 eV higher. Among the states within 0.1 eV of the edge, that vertical distance falls to about 0.10 eV.", "Holes: 2.02 mₑ along c, 2.41 along b and 160 along a, with a harmonic mean of 3.28. Their density-of-states mass, with all bands and valleys, is 3.00 mₑ. At the edge's own wavevector, the next band of its spin lies 0.27 eV lower. Among the states within 0.1 eV of the edge, that vertical distance falls to about 0.20 eV.", "The gap of these bands, 0.30 eV, is well under HSE06's, 1.42, but HSE06 can overstate the gaps of such compounds, so either may be the nearer.", "The real crystal may be a metal, without these band edges.", "The magnetic cell is twice as large as the crystal's primitive cell. That folds the bands, so the next band can be the same one, brought from another wavevector.", "The remaining notes are on the crystal's structure and ground state.", "The ground state's band edges weren't searched for again with spin–orbit coupling, so its gap with that may be too wide.", "The crystal has moments on Ru, which has no U, and in our tests on such compounds the gap in r²SCAN+U+rVV10 was typically a third of HSE06's."], "on_the_method": {"known_error": "We have no test on magnets or on bands as narrow as its electrons' and holes', whose masses depend strongly on the functional and the U, and whose real carriers often hop as small polarons."}}, "run_times": {"this_property": ["r²SCAN+U+rVV10 single point with band energies, 5 runs (22 atoms, 48 k-points, spin-polarised): from 39 s (bands at 26 k-points) to 6.4 min (bands at 188 k-points) on 16 vCPUs, summing to 17 min.", "BoltzTraP2, band interpolation and Boltzmann transport (22 atoms, 14 bands, 384 irreducible k-points): 6 s on 4 vCPUs (Intel Xeon).", "Together these used 4.5 vCPU-hours."]}}